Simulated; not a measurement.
{"formula": "NiGa2S4", "space_group": "P-3m1", "property": "magnetic ordering temperature, exchange couplings and magnons", "method": {"name": "r²SCAN+rVV10 fit to collinear orders' energies, with a classical Monte Carlo", "program": "The DFT code and UppASD 6.0.2", "known_error": "On insulators in our tests, it came within a quarter of the measured ordering temperature for 8 of 17, and was mostly too high."}, "notes": ["These values belong to the calculated collinear order, which may well not be the real one, and another order would have others.", "The couplings are from the energies of collinear orders, with the relaxed crystal held. 14 runs were made, in cells of up to 28 atoms. The k-meshes have 16 to 49 points.", "The model leaves out anisotropy, which can hold a collinear order against a small gain.", "The Curie–Weiss temperature is much rougher than an ordering temperature, and can have the wrong sign where couplings compete.", "A coupling's neighbours are the number of such pairs that an atom of its first site has, on average.", "With the same couplings, quantum spins S would have mean-field and Curie–Weiss temperatures (S + 1)/S times as large as these classical ones.", "For Cr, Mn, Fe and Ni, r²SCAN's couplings are about 1.2 to 2.2 times too strong (judging by Alaei et al., arXiv:2504.15764). Classical spins order too low, which partly hides that in the temperature.", "The remaining notes are on the crystal's structure and ground state.", "Without a U, the gap in r²SCAN+rVV10 of a compound with moments on an open d shell can be several times too narrow.", "r²SCAN+rVV10 can choose the wrong magnetic order, or give one to a crystal that really has none."], "caution": "Some of these results are doubtful; see the notes after them.", "structure": {"cell": {"a": 3.612, "c": 12.022}, "sites": [["Ni", "1a", 0, 0, 0], ["Ga", "2d", "1/3", "2/3", 0.2818], ["S", "2d", "1/3", "2/3", 0.0991], ["S", "2d", "1/3", "2/3", 0.6327]], "relaxed_in": "r²SCAN+rVV10", "starting_structure": "a calculated one from the Materials Project"}, "values": {"neel_temperature_K": null, "mean_field_temperature_K": null, "curie_weiss_temperature_K": -36, "model_keeps_the_order": false, "magnon_bandwidth_meV": null, "mean_spins_with_what_they_induce_μB": {"Ni": 2.0}, "chief_couplings": [{"pair": "Ni–Ni", "distance_Å": 3.61, "neighbours": 6, "spins": "33% opposed", "J_meV": 0.95}, {"pair": "Ni–Ni", "distance_Å": 6.26, "neighbours": 6, "spins": "67% opposed", "J_meV": 0.26}, {"pair": "Ni–Ni", "distance_Å": 7.22, "neighbours": 6, "spins": "67% opposed", "J_meV": -2.73}, {"pair": "Ni–Ni", "distance_Å": 12.02, "neighbours": 2, "spins": "parallel", "J_meV": -0.06}]}, "measured": ["Measured: Curie-Weiss temperature -80 K (from the magnetic susceptibility)."], "ground_state": {"method": "r²SCAN+rVV10", "program": "dft", "energy_above_hull_meV_per_atom": 0, "magnetic_order": "antiferromagnetic"}, "notes_on_the_results": {"notes": ["They are fitted to E = −Σ J e·e over pairs of unit vectors, so a positive J favours parallel spins. There are 4 couplings, out to 12.0 Å, which take in those of longer bonds. The fit misses the energies by 0.06 meV per spin, where those energies span 13 meV per spin.", "All of one atom's couplings add up to: Ni +6.74 meV. In such a sum each counts as positive where it favours this order. In the model, parallel spins lie 8.0 meV per spin above this order, with the structure held.", "Cooled in UppASD, the model ends in a spiral or canted state, 1.2 meV per spin below this order. That gain is 26.0% of the cooled state's energy. In that state the Ni–Ni pairs at 7.22 Å that are parallel in this order have a mean cosine of −0.31, and the Ni–Ni pairs at 7.22 Å that are opposed in this order have a mean cosine of −0.57.", "In a classical Monte Carlo (UppASD) the cooled state orders at 14 K, against 35 K in mean field. Since that state isn't the collinear order that was calculated, neither of its temperatures is given as a value. Its layers or chains are hardly coupled, or their couplings cancel, and a lone layer or chain of such spins never quite orders. So the Monte Carlo's figure is only an estimate: the temperature at which the order spreads across the finite sample that was simulated, or across one of its layers. Whether and where the real crystal orders would depend on its anisotropy and on quantum fluctuations, which are left out.", "The remaining notes are on the crystal's structure and ground state.", "Learned potentials relaxed some other structures of this formula and put them higher, and DFT didn't calculate them, so one may still be lower.", "In rougher runs, whose k-points may differ, another magnetic order has nearly the lowest one's energy, and a gap in r²SCAN+rVV10 that is about 0.4 eV wider.", "In its magnetic order, a distortion shifts atoms by up to 0.02 Å, which is averaged out in the structure that is given."]}, "run_times": {"this_property": ["r²SCAN+rVV10 single point, 10 runs (spin-polarised): from 14 s to 50 s (both of those: 28 atoms, 16 k-points) on 16 vCPUs, summing to 4.7 min.", "r²SCAN+rVV10 single point, 4 runs (14 atoms, spin-polarised): from 39 s to 70 s (both of those: 36 k-points) on 4 vCPUs (Intel Xeon), summing to 3.4 min.", "UppASD, classical Heisenberg Monte Carlo temperature scan with the model's ground state (4 spins and 40 couplings per cell, supercells of some thousands of spins): 94 s on 16 vCPUs (AMD EPYC).", "Together these used 1.9 vCPU-hours."]}}